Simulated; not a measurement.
{"material": "amorphous Ge₂₈In₈Te₅₉Se₅", "family": "selector and phase-change alloys", "design": {"base": "Te", "second": "In", "second_percent": 8, "third": "Se", "third_percent": 5, "fourth": "Ge", "fourth_percent": 28}, "nominal_atomic_percent": {"Ge": 28.0, "In": 8.0, "Se": 5.0, "Te": 59.0}, "method": "One cell of this glass, which learned potentials quenched from the melt and DFT then relaxed. One cell's values scatter about the glass's. The melts were cooled under a load, which was chosen to bring six trial glasses near their measured densities. So fast a quench leaves more disorder than a real glass has, and the composition may really crystallise or unmix. VASP then calculated the cells in r²SCAN+rVV10 at one k-point, without spin. A cell counts as relaxed if no force is over 0.15 eV/Å. A learned potential proposes how the ions follow a strain or a field, and directions in which it slides are pinned. That can leave one cell's modulus a fifth too high. The moduli are Voigt's averages, an upper bound. Neighbours are counted within 0.4 Å of the sum of their covalent radii but not across four-membered rings, and their means are over the atoms. The mean bond length averages each kind of bond's median. The formation energy is from the elements' crystals and molecules, whose runs had their own cutoff and k-meshes, with no correction. The electrons' responses are plain r²SCAN's. The spectrum is of independent electrons on a finer mesh, with the empty bands raised by HSE06's shift. Tauc's line is fitted where α is 100,000 to 400,000 per cm. The index is at 1550 nm, from that spectrum alone. The index leaves out the defects' absorption, below the Tauc gap or under 0.25 eV in r²SCAN. A nearly gapless cell's index can be a fifth from the others'.", "check_against_measurements": {"summary": "Against measurements on chalcogenide films and glasses, this method's mean error, and its root-mean-square error in a change, were: density 3% low and 4% (32 cases, and 1 with no value); Young's modulus 14% low and 20% (32 cases); index 7% high and 11% (18 cases); dielectric constant κ 4% high and 24% (8 cases, and 2 with no value); Tauc gap 22% low and 29% (27 cases). Over amorphous materials of all sorts, they were 1% high and 2% for 50 bond lengths, and 1% high and 13% for 53 coordination numbers. Between like materials the Tauc gap did no better than predicting no change. There were too few cases to judge dielectric constant κ. No formation energy or thermal conductivity was compared.", "properties": {"density": {"bar": "met", "least_change_taken_as_resolved": "10%"}, "Young's modulus": {"bar": "missed, with an error in a change of 20%, against a bar of 13% and 44% for predicting no change", "least_change_taken_as_resolved": "22%"}, "refractive index": {"bar": "missed, with an error in a change of 11%, against a bar of 3.5% and 22% for predicting no change", "least_change_taken_as_resolved": "13%"}, "mean bond length": {"bar": "missed, with an error in a change of 2.7% among films, against a bar of 2% and 22% for predicting no change", "least_change_taken_as_resolved": "4%"}, "mean coordination number": {"bar": "missed, with an error in a change of 13% (15% among films), against a bar of 10% and 69% for predicting no change", "least_change_taken_as_resolved": "17%"}}, "failed": {"Tauc gap, between like materials": "an error in a change of 29%, against a bar of 9% and 24% for predicting no change"}}, "atoms_in_the_cell": {"Ge": 28, "In": 8, "Se": 5, "Te": 59}, "density_g_per_cm3": 5.59, "youngs_modulus_gpa": 26.658, "mean_coordination": 2.88, "mean_bond_length_angstrom": 2.724, "formation_energy_ev_per_atom": -0.043, "bulk_modulus_gpa": 18.566, "shear_modulus_gpa": 10.573, "failures": [], "structure_from_the_learned_potential": {"cubic_cell_side_angstrom": 14.692, "positions_angstrom": {"Ge": [[12.585, 14.588, 6.488], [7.451, 3.919, 0.819], [4.355, 2.238, 8.577], [8.297, 13.447, 3.856], [14.123, 1.955, 2.594], [13.118, 3.864, 11.049], [1.984, 4.247, 3.021], [8.141, 8.026, 7.554], [2.557, 4.912, 10.492], [9.458, 4.314, 12.628], [2.894, 5.549, 6.448], [2.082, 9.016, 6.78], [1.398, 0.724, 5.735], [9.886, 12.205, 6.923], [4.08, 11.583, 1.297], [3.592, 7.445, 2.953], [7.565, 12.128, 1.907], [5.621, 0.447, 1.79], [4.369, 11.734, 13.471], [2.117, 8.762, 13.895], [7.031, 1.125, 11.637], [12.362, 11.836, 13.339], [6.615, 4.659, 9.914], [11.035, 4.167, 1.514], [10.518, 5.799, 9.117], [13.895, 13.368, 0.974], [11.637, 8.59, 6.018], [4.761, 8.667, 11.216]], "In": [[10.941, 10.536, 3.115], [7.136, 12.192, 10.346], [13.084, 1.307, 13.591], [10.271, 7.101, 0.671], [5.49, 10.6, 5.929], [10.746, 13.217, 10.252], [3.896, 13.578, 8.378], [14.239, 6.563, 8.196]], "Se": [[1.714, 6.295, 1.829], [5.864, 10.612, 2.556], [13.877, 11.068, 0.343], [11.963, 1.822, 11.333], [6.866, 13.735, 0.284]], "Te": [[8.904, 13.851, 12.283], [4.091, 0.78, 6.24], [0.103, 0.525, 8.192], [13.347, 12.723, 11.123], [9.275, 5.718, 6.726], [11.635, 5.714, 12.366], [7.084, 12.866, 6.061], [12.684, 8.337, 2.47], [12.633, 11.87, 7.434], [9.554, 2.5, 14.577], [14.57, 7.405, 13.873], [2.286, 10.748, 12.217], [0.853, 3.48, 11.937], [11.054, 9.61, 12.854], [9.377, 9.743, 5.445], [11.4, 2.692, 5.603], [8.801, 3.17, 10.358], [1.521, 7.558, 9.999], [13.5, 8.767, 11.725], [1.97, 3.736, 8.097], [13.415, 10.377, 5.222], [11.259, 1.913, 3.015], [11.626, 6.535, 4.443], [10.871, 13.291, 4.013], [4.108, 7.513, 7.843], [7.932, 7.318, 2.839], [5.575, 7.224, 1.036], [2.8, 10.823, 5.04], [0.726, 6.995, 5.597], [11.939, 8.237, 8.6], [5.073, 2.751, 0.658], [14.422, 13.832, 3.437], [7.575, 5.823, 13.671], [4.94, 10.967, 8.761], [6.044, 7.803, 5.721], [8.085, 4.604, 3.296], [6.668, 0.123, 9.193], [9.38, 10.845, 9.33], [6.462, 10.354, 12.641], [2.249, 9.72, 1.67], [2.515, 14.338, 10.711], [1.36, 12.893, 6.923], [14.628, 3.724, 4.572], [13.438, 3.7, 0.415], [4.22, 4.605, 4.38], [6.082, 4.016, 7.478], [10.438, 0.235, 8.068], [0.851, 10.091, 8.775], [12.717, 4.151, 8.435], [0.745, 14.577, 13.98], [4.775, 3.639, 11.477], [3.338, 13.878, 2.328], [7.207, 7.176, 10.305], [2.017, 2.191, 1.465], [3.86, 6.941, 13.246], [7.371, 1.171, 3.583], [9.303, 10.595, 0.794], [4.481, 14.244, 12.675], [11.407, 13.926, 0.095]]}}, "structure_relaxed_by_dft": {"cubic_cell_side_angstrom": 14.783, "positions_angstrom": {"Ge": [[12.731, 14.694, 6.519], [7.27, 4.09, 0.702], [4.369, 2.184, 8.741], [8.315, 13.63, 3.897], [14.09, 2.025, 2.588], [13.242, 3.895, 11.029], [2.041, 4.155, 3.059], [8.208, 8.043, 7.52], [2.55, 4.881, 10.537], [9.558, 4.377, 12.688], [2.878, 5.498, 6.445], [2.107, 8.963, 6.82], [1.466, 0.678, 5.928], [9.944, 12.338, 6.913], [4.204, 11.595, 1.306], [3.58, 7.436, 2.945], [7.64, 12.241, 1.964], [5.54, 0.417, 1.809], [4.402, 11.787, 13.541], [2.141, 8.856, 13.996], [7.202, 1.124, 11.769], [12.499, 11.97, 13.476], [6.528, 4.731, 10.049], [10.952, 4.391, 1.434], [10.616, 5.757, 9.016], [13.97, 13.483, 1.164], [11.8, 8.65, 5.975], [4.84, 8.714, 11.237]], "In": [[11.073, 10.726, 3.176], [7.27, 12.222, 10.455], [13.164, 1.391, 13.714], [10.223, 7.497, 0.706], [5.575, 10.571, 5.821], [10.931, 13.303, 10.3], [3.954, 13.544, 8.512], [14.351, 6.442, 8.21]], "Se": [[1.695, 6.242, 1.892], [5.998, 10.602, 2.577], [13.974, 11.19, 0.424], [12.085, 1.852, 11.408], [6.815, 13.758, 0.312]], "Te": [[9.067, 13.93, 12.366], [4.188, 0.745, 6.407], [0.199, 0.349, 8.395], [13.546, 12.841, 11.263], [9.361, 5.753, 6.635], [11.746, 5.737, 12.349], [7.019, 12.931, 6.033], [12.833, 8.503, 2.406], [12.698, 11.984, 7.422], [9.467, 2.613, 14.639], [14.713, 7.464, 13.891], [2.239, 10.878, 12.358], [0.874, 3.342, 11.917], [11.169, 9.752, 12.951], [9.506, 9.828, 5.519], [10.95, 2.683, 5.671], [8.747, 3.26, 10.444], [1.433, 7.534, 10.069], [13.613, 8.908, 11.804], [1.977, 3.672, 8.112], [13.538, 10.498, 5.194], [11.309, 2.186, 3.024], [11.745, 6.676, 4.273], [10.91, 13.507, 4.089], [4.114, 7.424, 7.839], [7.825, 7.46, 2.938], [5.548, 7.236, 0.991], [2.831, 10.819, 5.114], [0.723, 6.925, 5.602], [12.092, 8.19, 8.548], [4.819, 2.72, 0.692], [14.553, 13.868, 3.621], [7.761, 6.009, 13.673], [5.116, 10.947, 8.766], [6.131, 7.749, 5.624], [8.1, 4.719, 3.187], [6.712, 0.058, 9.348], [9.528, 10.936, 9.368], [6.504, 10.385, 12.724], [2.317, 9.766, 1.699], [2.576, 14.509, 10.792], [1.434, 12.892, 7.066], [14.76, 3.674, 4.609], [13.429, 3.801, 0.42], [4.283, 4.591, 4.44], [6.025, 4.014, 7.61], [10.61, 0.283, 8.135], [0.885, 10.067, 8.816], [12.779, 4.058, 8.362], [0.735, 14.685, 14.21], [4.733, 3.667, 11.656], [3.373, 13.774, 2.501], [7.198, 7.269, 10.327], [1.957, 2.128, 1.402], [3.863, 7.0, 13.312], [7.355, 1.248, 3.527], [9.436, 10.788, 0.819], [4.532, 14.296, 12.771], [11.509, 14.069, 0.137]]}}, "run_times": ["melt and quench on a learned NEP in LAMMPS, and an anneal on PET-MAD-S 1.6, 6 runs (100 atoms): 807 to 1,306 s each on 4 vCPUs (AMD EPYC, Intel Xeon).", "r²SCAN+rVV10 relaxation in VASP, 6 runs (100 atoms): 684 to 2,258 s each on 16 vCPUs (AMD EPYC, Intel Xeon).", "r²SCAN response to a field in VASP, with no result: 162 s on 16 vCPUs (AMD EPYC).", "r²SCAN+rVV10 elastic constants in VASP, 6 runs (100 atoms): 802 to 1,313 s each on 16 vCPUs (AMD EPYC, Intel Xeon).", "HSE06 levels in VASP, 4 runs (100 atoms): 210 to 289 s each on 16 vCPUs (AMD EPYC, Intel Xeon).", "r²SCAN optical spectrum in VASP, 4 runs (100 atoms): 442 to 696 s each on 16 vCPUs (AMD EPYC, Intel Xeon).", "r²SCAN response to a field in VASP, 3 runs (100 atoms): 2,412 to 5,022 s each on 16 vCPUs (AMD EPYC, Intel Xeon).", "r²SCAN+rVV10 force constants in VASP, 3 runs (100 atoms): 688 to 850 s each on 16 vCPUs (AMD EPYC, Intel Xeon)."]}